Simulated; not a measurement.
{"formula": "Nb3FeN", "space_group": "Cmcm", "property": "electric field gradients and quadrupole couplings", "method": {"name": "r²SCAN", "program": "dft", "known_error": "In our tests on 74 crystals, none a known magnet or with a U, 83 quadrupole couplings lay typically 10% from the measured ones, but small ones can be far off, and in four salts with nearly degenerate d orbitals Fe's Mössbauer splittings were mostly 1.6 to 3 times too large."}, "notes": ["The gradients are for atoms at rest. Vzz is the tensor's principal value of largest size. A coupling is the size of eQVzz/h, for the isotope's tabulated quadrupole moment Q (Stone, IAEA, INDC(NDS)-0833, 2021). A site's number counts its element's sites in the structure's order.", "The gradients are those of the magnetic state, whose order, uneven filling of the orbitals or slight distortion can give a site a gradient or an asymmetry that the structure's symmetry forbids. Where it makes a site's atoms differ, the largest is given. An NQR line leaves out the hyperfine field of that order, which would split it.", "The remaining notes are on the crystal's structure and ground state.", "r²SCAN can give a metal moments that are too large, or that the real one lacks, and can choose the wrong order."], "caution": "Some of these results are doubtful; see the notes after them.", "structure": {"cell": {"a": 3.154, "b": 10.672, "c": 8.329}, "sites": [["Nb", "4c", 0, 0.0573, 0.25], ["Nb", "8f", 0, 0.3646, 0.0539], ["Fe", "4c", 0, 0.7437, 0.25], ["N", "4a", 0, 0, 0]], "relaxed_in": "r²SCAN", "starting_structure": "a calculated one from the Alexandria database"}, "values": {"sites": {"Nb1": {"Vzz_1e21_V_per_m2": 5.76, "asymmetry": 0.35, "Vzz_axis": "along b", "isotope": "93Nb", "quadrupole_coupling_size_MHz": 44.5, "highest_NQR_line_MHz": 7.35}, "Nb2": {"Vzz_1e21_V_per_m2": 1.7, "asymmetry": 0.65, "Vzz_axis": "at 87° to its shortest bond (to N)", "isotope": "93Nb", "quadrupole_coupling_size_MHz": 13.1, "highest_NQR_line_MHz": 2.11}, "Fe": {"Vzz_1e21_V_per_m2": -4.89, "asymmetry": 0.74}, "N": {"Vzz_1e21_V_per_m2": -0.69, "asymmetry": 0.97, "isotope": "14N", "quadrupole_coupling_size_MHz": 0.342, "highest_NQR_line_MHz": 0.34}}}, "ground_state": {"method": "r²SCAN", "program": "dft", "energy_above_hull_meV_per_atom": 78, "magnetic_order": "antiferromagnetic"}, "notes_on_the_results": {"notes": ["By Löwdin's projections, Nb1's d orbitals hold 4.22 electrons, and dxy + dx²−y² − (dxz + dyz)/2 − dz² is −0.08, with z along the axis of Vzz; Nb2's d orbitals hold 4.21 electrons, and dxy + dx²−y² − (dxz + dyz)/2 − dz² is −0.15, with z along the axis of Vzz. These counts move charge from anions to cations, so they compare only between sites with like neighbours, and to about 0.03 electron. A positive imbalance makes Vzz more positive, but uneven p orbitals, which aren't counted, often outweigh it.", "At Fe and N, a coarser mesh of k-points may change the gradient by up to a quarter, or by 0.04 × 10²¹ V/m² where it is small.", "Where the asymmetry is near 1, Vzz's sign and axis say little."]}, "run_times": {"this_property": ["r²SCAN single point with electric field gradients, 2 runs (20 atoms, spin-polarised): 45 s (320 k-points) and 71 s (680 k-points) on 16 vCPUs (AMD EPYC).", "r²SCAN single point (20 atoms, 384 k-points, spin-polarised): 64 s on 16 vCPUs (AMD EPYC).", "Together these used 48 vCPU-minutes."]}}